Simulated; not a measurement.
{"title": "Ge₂H₆(g) → Ge₂H₅* + H*, at neighbouring atoms of two dimers in one row (bare Si and bare Ge) on Si(001)-2×1", "sort": "dissociative adsorption", "process": "epitaxy on Si from the vapour, or its doping, pretreatment or contamination", "equation": "Ge₂H₆(g) → Ge₂H₅* + H*", "surface": "Si(001)-2×1: rows of dimers, eight to a cell. It is clean. The site is neighbouring atoms of two dimers in one row (Si and Ge), which are bare. In the equation, * marks a group on the surface.", "molecules": ["digermane"], "series": [{"series": "dissociative adsorption, as the reaction changes (crystal: Si; face: (001)-2×1; cover of the other sites: none; at neighbouring atoms of two dimers in one row (bare Si and bare Ge))", "what_changes": "the reaction", "here": "Ge₂H₆(g) → Ge₂H₅* + H*"}, {"series": "dissociative adsorption, as the site's atoms change (reaction: Ge₂H₆(g) → Ge₂H₅* + H*; crystal: Si; face: (001)-2×1; cover of the other sites: none; site: neighbouring atoms of two dimers in one row)", "what_changes": "the site's atoms", "here": "at neighbouring atoms of two dimers in one row (bare Si and bare Ge)"}, {"series": "dissociative adsorption, as the site changes (reaction: Ge₂H₆(g) → Ge₂H₅* + H*; crystal: Si; face: (001)-2×1; cover of the other sites: none; site's atoms: Si and Ge)", "what_changes": "the site", "here": "at neighbouring atoms of two dimers in one row (bare Si and bare Ge)"}], "method": {"slab": "The slab has 7 atomic layers, and was built at the bulk's r²SCAN+rVV10 lattice constants. Its lowest two layers are held, as is the underside's ending of H. The top's reconstruction and cover were chosen, and weren't tested against others. For this record DFT relaxed all but the 64 held atoms of the slab's 144 (GeSi₁₁₁H₃₂), in a periodic cell of 15.37 by 15.37 Å at 90° (2.36 nm²) that is 27.5 Å high.", "dft": "Plane-wave PAW DFT in our DFT code, with a cutoff of 510 eV (around which the plane waves fade out), the single k-point (0.25, 0.25), Gaussian smearing of 0.02 eV and a dipole correction. Each gas is one molecule in a box, at the same cutoff. Structures were converged on r²SCAN+rVV10's own forces, to 0.03 eV/Å unless a doubt says otherwise, by our optimiser, in which a learned potential only chooses the next point. Each energy is then a single point with a search for lower electronic states, magnetic ones included. The values in HSE06-D3(BJ), rev-vdW-DF2 and RPBE are such single points on r²SCAN+rVV10's structures, and not those methods' own minima or saddles. RPBE has no dispersion term, so can put a state that dispersion binds, as it does a large adsorbed molecule, far too high.", "search": "Paths were searched with the potential PET-MAD (PET-MAD-S 1.6, learned from r²SCAN without spin), with D3(BJ) added. From 2 choices of reacting atoms it relaxed 112 poses with the bonds half made, tried to climb from 17 of them to saddles, and drove the bonds from 10 other starts, and found 6 paths, repeats included. The choices were of these sorts: Ge₂H₅ goes to the Si atom and H to the Ge atom; Ge₂H₅ goes to the Ge atom and H to the Si atom. 3 of the lowest paths were then tried in DFT. The record gives one that runs downhill from the gas if there is one, and otherwise the lowest, preferring those without side reactions. Each saddle has a negative curvature in DFT, and was followed down on both sides. A lower path, or another reaction altogether, may exist. Any barrier between the gas and the path's start wasn't searched for in DFT.", "zero_point_terms": "They are harmonic, from the vibrations of 16 atoms at and around the reacting bonds, with all the others held. Each is for r²SCAN+rVV10's own states, and needn't suit a method whose value is between others.", "warnings": "The optimiser's points go through the program's interface for dynamics, which can warn of a trajectory's energy whenever the search jumps to an unrelated structure. A real change of electronic state at a given structure shows against its single point, and is then listed as a doubt."}, "known_errors": ["This sort of step missed our check against measurements. Against 3 measured activation energies of hydrides' and HCl's sticking on Si(001) and Ge(001), with zero-point terms added and the lowest of our mechanisms for each, r²SCAN+rVV10 was off by 0.33 eV on average (98% of their mean size), and too low in each. On the same structures the error was 0.26 eV (77%) in HSE06-D3(BJ), 0.21 eV (62%) in rev-vdW-DF2, 0.19 eV (57%) in RPBE. An apparent activation energy of sticking is only a rough measure of the saddle's energy from the gas.", "In 94 random steps of this kind, a second search with two to four times the tries found a path more than 0.1 eV lower, or one with no barrier, in 6, where barriers averaged 1.0 eV. Six slower ones hadn't ended, and neither search can find a mechanism that wasn't among its routes.", "On our structures, mostly of non-metals, VASP's single points repeated 133 of r²SCAN+rVV10's barriers to 0.008 eV on average (1% of their mean size), and 159 reaction energies to 0.012 eV (1%). A finer k-mesh moved such values by under 0.01 eV on average (under 1%), and by 0.17 eV at most.", "Energies are electronic ones, extrapolated to no smearing, with no zero-point, thermal or entropy terms and no spin–orbit coupling. They hold for this slab and coverage, and the slab's size wasn't varied for this case."], "doubts": ["Some of these results are doubtful; see the notes after them."], "reacting_bonds": {"site_and_mechanism": "Ge₂H₅ goes to the Ge atom and H to the Si atom", "bonds_to_form": ["Ge146–Ge15", "H147–Si11"], "bonds_to_break": ["Ge146–H147"]}, "outcome": "One saddle was found on the path.", "values": [{"quantity": "barrier", "definition": "The energy of the saddle less that of the adsorbed complex. The path itself starts 0.04 eV above the latter, and no barrier between those two was calculated.", "eV": {"r²SCAN+rVV10": 0.26, "HSE06-D3(BJ)": 0.41, "rev-vdW-DF2": 0.3, "RPBE": 0.27}, "agreement": "The slab's 3 methods with dispersion span 0.15 eV, or 58% of r²SCAN+rVV10's value.", "zero_point_term_to_add_eV": {"r²SCAN+rVV10": -0.06}}, {"quantity": "saddle's energy from the gas", "definition": "The energy of the saddle less that of the reactants apart. It's negative where the saddle lies below the gas's level.", "eV": {"r²SCAN+rVV10": -0.44, "HSE06-D3(BJ)": -0.48, "rev-vdW-DF2": -0.35, "RPBE": 0.35}, "agreement": "The slab's 3 methods with dispersion agree on the sign, and span 0.13 eV, or 30% of r²SCAN+rVV10's value. RPBE, without dispersion, has the opposite sign to r²SCAN+rVV10.", "zero_point_term_to_add_eV": {"r²SCAN+rVV10": -0.05}}, {"quantity": "reverse barrier", "definition": "The energy of the saddle less that of the path's end.", "eV": {"r²SCAN+rVV10": 1.69, "HSE06-D3(BJ)": 1.74, "rev-vdW-DF2": 1.52, "RPBE": 1.58}, "agreement": "The slab's 3 methods with dispersion span 0.22 eV, or 13% of r²SCAN+rVV10's value.", "zero_point_term_to_add_eV": {"r²SCAN+rVV10": -0.07}}, {"quantity": "largest rise", "definition": "Each method's own largest rise from one state to a later one, between the reactants and the products, among the states that it calculated. In r²SCAN+rVV10 it's from the adsorbed complex to the saddle.", "eV": {"r²SCAN+rVV10": 0.26, "HSE06-D3(BJ)": 0.41, "rev-vdW-DF2": 0.3, "RPBE": 0.35}, "agreement": "The slab's 3 methods with dispersion span 0.15 eV, or 58% of r²SCAN+rVV10's value.", "zero_point_term_to_add_eV": {"r²SCAN+rVV10": -0.06}}, {"quantity": "adsorption energy", "definition": "The energy of the adsorbed complex less that of the reactants apart. It's negative where the gas binds, before it reacts. Only places near the reacting sites were searched.", "eV": {"r²SCAN+rVV10": -0.7, "HSE06-D3(BJ)": -0.89, "rev-vdW-DF2": -0.65, "RPBE": 0.08}, "agreement": "The slab's 3 methods with dispersion agree on the sign, and span 0.24 eV, or 34% of r²SCAN+rVV10's value. RPBE, without dispersion, has the opposite sign to r²SCAN+rVV10.", "zero_point_term_to_add_eV": {"r²SCAN+rVV10": 0.01}}, {"quantity": "reaction energy", "definition": "The energy of the path's end less that of the reactants apart. It's negative where the step releases energy. The product is the minimum in which this path ends, and may not be the lowest.", "eV": {"r²SCAN+rVV10": -2.14, "HSE06-D3(BJ)": -2.22, "rev-vdW-DF2": -1.87, "RPBE": -1.23}, "agreement": "The slab's 3 methods with dispersion agree on the sign, and span 0.35 eV, or 16% of r²SCAN+rVV10's value. RPBE, without dispersion, has the same sign as r²SCAN+rVV10.", "zero_point_term_to_add_eV": {"r²SCAN+rVV10": 0.02}}, {"quantity": "reaction energy to the lowest product found", "definition": "The same equation's energy, to the lowest product of a separate search over sites and conformers, which a learned potential proposed and DFT relaxed. No path to that product was calculated. This case's series take this value. Its route or site, before it relaxed: Ge₂H₅ goes to the Ge atom and H to the Si atom. In it Si11 is bonded to H147, Si23, Si27 and Si12; Ge15 is bonded to Si27, Si31, Ge146 and Si16; Ge146 is bonded to H149, H148, Ge15 and Ge145; H147 is bonded to Si11. It's the lower of the two in r²SCAN+rVV10, but in RPBE the product of the plain reaction energy lies lower. It's also held by Si14–H150.", "eV": {"r²SCAN+rVV10": -2.38, "HSE06-D3(BJ)": -2.48, "rev-vdW-DF2": -1.92, "RPBE": -1.17}, "agreement": "The slab's 3 methods with dispersion agree on the sign, and span 0.56 eV, or 24% of r²SCAN+rVV10's value. RPBE, without dispersion, has the same sign as r²SCAN+rVV10."}], "rate_constants": {"about": "log₁₀ of rates in s⁻¹ over one saddle at one site, by harmonic transition-state theory. Each takes its method's energies, and r²SCAN+rVV10's quantum vibrations of the atoms that the zero-point terms cover, with those under 50 cm⁻¹ raised to that. The spread is that of the methods with dispersion. It isn't the whole error, since tunnelling, other paths, anharmonic motion and the other atoms' entropy are left out. None is given where a barrier is too low for the theory, or from a molecule that the method binds by under 3kT. They haven't been checked against measurements, and aren't rates of growth or etching.", "tables": [{"of": "From the gas over the saddle. It's for a free site and an ideal gas at 1 Torr, and holds while adsorbed molecules mostly desorb again. None is given where they would mostly fill the site.", "rates": [{"celsius": 400, "log10_per_second": {"r²SCAN+rVV10": 3.9, "HSE06-D3(BJ)": 4.2, "rev-vdW-DF2": 3.2, "RPBE": -2.0}, "spread_in_decades": 1.0}, {"celsius": 600, "log10_per_second": {"r²SCAN+rVV10": 3.2, "HSE06-D3(BJ)": 3.5, "rev-vdW-DF2": 2.7, "RPBE": -1.4}, "spread_in_decades": 0.8}, {"celsius": 800, "log10_per_second": {"r²SCAN+rVV10": 2.9, "HSE06-D3(BJ)": 3.1, "rev-vdW-DF2": 2.4, "RPBE": -0.9}, "spread_in_decades": 0.7}, {"celsius": 1000, "log10_per_second": {"r²SCAN+rVV10": 2.6, "HSE06-D3(BJ)": 2.8, "rev-vdW-DF2": 2.3, "RPBE": -0.5}, "spread_in_decades": 0.5}]}, {"of": "From the adsorbed complex over the saddle. The molecule can desorb instead, so this doesn't rank gases by how readily they react.", "rates": [{"celsius": 400, "log10_per_second": {"r²SCAN+rVV10": 10.1, "HSE06-D3(BJ)": 9.0, "rev-vdW-DF2": 9.8, "RPBE": null}, "spread_in_decades": 1.1}, {"celsius": 600, "log10_per_second": {"r²SCAN+rVV10": 10.4, "HSE06-D3(BJ)": 9.6, "rev-vdW-DF2": 10.2, "RPBE": null}, "spread_in_decades": 0.8}, {"celsius": 800, "log10_per_second": {"r²SCAN+rVV10": 10.6, "HSE06-D3(BJ)": 9.9, "rev-vdW-DF2": 10.4, "RPBE": null}, "spread_in_decades": 0.7}, {"celsius": 1000, "log10_per_second": {"r²SCAN+rVV10": 10.8, "HSE06-D3(BJ)": 10.2, "rev-vdW-DF2": 10.6, "RPBE": null}, "spread_in_decades": 0.6}]}, {"of": "Backwards from the path's end over the saddle.", "rates": [{"celsius": 400, "log10_per_second": {"r²SCAN+rVV10": 0.5, "HSE06-D3(BJ)": 0.2, "rev-vdW-DF2": 1.8, "RPBE": 1.3}, "spread_in_decades": 1.6}, {"celsius": 600, "log10_per_second": {"r²SCAN+rVV10": 3.3, "HSE06-D3(BJ)": 3.0, "rev-vdW-DF2": 4.3, "RPBE": 4.0}, "spread_in_decades": 1.3}, {"celsius": 800, "log10_per_second": {"r²SCAN+rVV10": 5.1, "HSE06-D3(BJ)": 4.9, "rev-vdW-DF2": 5.9, "RPBE": 5.6}, "spread_in_decades": 1.0}, {"celsius": 1000, "log10_per_second": {"r²SCAN+rVV10": 6.3, "HSE06-D3(BJ)": 6.1, "rev-vdW-DF2": 7.0, "RPBE": 6.7}, "spread_in_decades": 0.9}]}]}, "notes": ["HSE06-D3(BJ)'s values are less sure, since the program warned of the surface before the step, the saddle, the path's end and the adsorbed complex (dispersion reference change)."], "states": {"about": "All of these are r²SCAN+rVV10's, unless a key names another method. An atom's number is its place in the cell, and a bonded neighbour is any atom within about 1.3 times the sum of the covalent radii, which at a saddle can be a mere contact. Energies count from the surface before the step, with any arriving gas far away. An imaginary wavenumber is from DFT's curvature along a direction that the optimiser's model gave, so its size is a lower limit. Stiff vibrations are the harmonic ones above 1300 cm⁻¹, of the atoms around the reacting bonds alone. Bader's charges are left out where their basins were doubtful, and on a slab with covalent bonds between like atoms, where their signs can mislead. Löwdin's are on another scale, and are too positive by the electrons that their orbitals miss, as their mean shows. A slab's gap and edges are those of the whole thin slab at its k-points, surface states and underside included, so they aren't the material's own. Those points omit Γ, so they can overstate even the slab's gap, and serve only to compare states. Where a molecule has no bound empty level, its LUMO is a state of its box. The dipole is the whole cell's, and is positive where its positive end is on top.", "in_order": [{"state": "the surface before the step", "is": "a minimum", "bonded_neighbours_Å": {"Si11": "Si27 2.32, Si23 2.33, Si12 2.34", "Ge15": "Si16 2.45, Si27 2.47, Si31 2.47"}, "loewdin_charges_e": {"Si11": 0.24, "Ge15": -0.16, "mean of all atoms": 0.04}, "gap_eV": {"r²SCAN+rVV10": 0.59, "HSE06-D3(BJ)": 0.97}, "band_edges_from_the_vacuum_eV": {"r²SCAN+rVV10": {"highest_filled": -5.33, "lowest_empty": -4.74}, "HSE06-D3(BJ)": {"highest_filled": -5.49, "lowest_empty": -4.53}}, "dipole_e_Å": -0.3}, {"state": "the arriving gas", "is": "a molecule of Ge₂H₆", "lengths_Å": {"Ge146–H147": 1.52}, "stiff_vibrations_per_cm": [2136, 2141, 2145, 2146, 2155, 2156], "bonded_neighbours_Å": {"Ge146": "H148 1.52, H149 1.52, H147 1.52, Ge145 2.40", "H147": "Ge146 1.52"}, "loewdin_charges_e": {"Ge146": 0.28, "H147": -0.04, "mean of all atoms": 0.04}, "homo_lumo_gap_eV": {"r²SCAN+rVV10": 6.99, "HSE06-D3(BJ)": 7.16}}, {"state": "the adsorbed complex", "is": "a minimum off the path, the lowest that was found with the gas whole, which may lie at another site", "energy_eV": -0.7, "lengths_Å": {"Ge146–H147": 1.52, "H152–Si14": 1.75, "Ge145–Si14": 3.19}, "stiff_vibrations_per_cm": [1751, 2134, 2138, 2156, 2162, 2169], "bonded_neighbours_Å": {"Si14": "H152 1.75, Si30 2.35, Si26 2.35, Si13 2.41", "Ge145": "H151 1.52, H150 1.53, H152 1.62, Ge146 2.41", "Ge146": "H148 1.52, H149 1.52, H147 1.52, Ge145 2.41", "H147": "Ge146 1.52", "H152": "Ge145 1.62, Si14 1.75"}, "loewdin_charges_e": {"Si14": 0.24, "Ge145": 0.4, "Ge146": 0.29, "H147": -0.01, "H152": -0.07, "mean of all atoms": 0.04}, "gap_eV": {"r²SCAN+rVV10": 0.6, "HSE06-D3(BJ)": 0.98}, "dipole_e_Å": 0.14, "other_bonds_since_the_reactants": "Si14–H152 formed"}, {"state": "the path's start", "is": "a minimum", "energy_eV": -0.66, "lengths_Å": {"Ge146–Ge15": 4.28, "H147–Si11": 3.88, "Ge146–H147": 1.52}, "other_bonds_since_the_reactants": "Si16–H151 formed"}, {"state": "the saddle", "is": "a saddle", "energy_eV": -0.44, "lengths_Å": {"Ge146–Ge15": 3.05, "H147–Si11": 1.76, "Ge146–H147": 1.73}, "angles_deg": {"H147–Ge146–Ge15": 71, "Ge146–H147–Si11": 150}, "imaginary_wavenumber_per_cm": 127, "stiff_vibrations_per_cm": [1598, 2069, 2089, 2107, 2131], "bonded_neighbours_Å": {"Si11": "H147 1.76, Si27 2.33, Si23 2.37, Si12 2.41", "Ge15": "Si27 2.39, Si31 2.44, Si16 2.45, Ge146 3.05", "Ge146": "H149 1.53, H148 1.54, H147 1.73, Ge145 2.42, Ge15 3.05", "H147": "Ge146 1.73, Si11 1.76"}, "loewdin_charges_e": {"Si11": 0.19, "Ge15": -0.18, "Ge146": 0.3, "H147": -0.06, "mean of all atoms": 0.04}, "gap_eV": {"r²SCAN+rVV10": 0.62, "HSE06-D3(BJ)": 1.0}, "dipole_e_Å": 0.16, "other_bonds_since_the_reactants": "Si16–H151 formed"}, {"state": "the path's end", "is": "a minimum", "energy_eV": -2.14, "lengths_Å": {"Ge146–Ge15": 2.43, "H147–Si11": 1.5, "Ge146–H147": 4.04}, "stiff_vibrations_per_cm": [1590, 2118, 2136, 2137, 2141, 2167], "bonded_neighbours_Å": {"Si11": "H147 1.50, Si27 2.35, Si23 2.36, Si12 2.45", "Ge15": "Si31 2.39, Si27 2.40, Si16 2.44, Ge146 2.43", "Ge146": "H148 1.52, H149 1.53, Ge145 2.41, Ge15 2.43", "H147": "Si11 1.50"}, "loewdin_charges_e": {"Si11": 0.15, "Ge15": -0.06, "Ge146": 0.21, "H147": -0.06, "mean of all atoms": 0.04}, "gap_eV": {"r²SCAN+rVV10": 0.5, "HSE06-D3(BJ)": 0.85}, "dipole_e_Å": 0.22, "other_bonds_since_the_reactants": "Si16–H151 formed"}]}, "structures": {"about": "Positions in Å of the reacting groups and the atoms that hold them, with the vacuum along +z. The slab is periodic in its plane, so two bonded atoms may be printed a cell apart. The minima and saddles are r²SCAN+rVV10's.", "the path's start": "Si11 8.68 7.69 14.51; Si12 10.91 7.71 15.23; Ge15 8.28 11.53 15.41; Si16 10.67 11.53 14.72; Si23 7.80 5.65 13.81; Si27 7.79 9.72 13.81; Si31 7.80 13.34 13.81; Ge145 11.36 11.73 17.73; Ge146 10.32 9.82 18.76; H147 9.09 9.43 17.96; H148 11.34 8.69 18.80; H149 9.94 10.25 20.17; H150 12.81 12.00 18.13; H151 11.60 11.36 16.17; H152 10.56 13.02 17.70", "the saddle": "Si11 8.61 7.77 14.78; Si12 10.97 7.74 15.27; Ge15 8.31 11.40 15.15; Si16 10.72 11.48 14.69; Si23 7.80 5.72 13.88; Si27 7.80 9.63 13.63; Si31 7.76 13.38 13.82; Ge145 10.57 11.04 17.74; Ge146 8.62 9.62 17.60; H147 8.16 8.64 16.24; H148 9.03 8.36 18.38; H149 7.46 10.29 18.35; H150 11.80 10.65 18.56; H151 11.32 11.16 16.27; H152 10.19 12.51 17.94", "the path's end": "Si11 8.48 7.66 15.02; Si12 10.91 7.71 15.32; Ge15 8.40 11.52 14.94; Si16 10.82 11.52 14.65; Si23 7.82 5.74 13.82; Si27 7.79 9.52 13.76; Si31 7.76 13.48 13.73; Ge145 10.66 11.54 17.84; Ge146 8.29 11.59 17.37; H147 7.80 7.71 16.36; H148 7.64 10.38 18.03; H149 7.72 12.88 17.94; H150 11.29 10.29 18.42; H151 11.31 11.51 16.31; H152 11.33 12.81 18.36"}, "notes_on_the_results": {"doubts": ["A further relaxation, which began with an unpaired electron on each lone dangling bond, lowered the lowest product by 0.11 eV in r²SCAN+rVV10, and the values use that form. The way to it wasn't calculated, and any other state with two such bonds may be too high by about as much.", "The program warned of the lowest product in HSE06-D3(BJ) (dispersion reference change)."]}, "run_times": ["relaxations with the learned potential PET-MAD and D3(BJ) (144 atoms): 31 s on 8 vCPUs (Intel Xeon).", "r²SCAN+rVV10 relaxation in our DFT code, with the learned potential PET-MAD choosing the steps, 16 runs (144 to 155 atoms): 48 to 615 s each on 16 vCPUs (AMD EPYC, Intel Xeon).", "r²SCAN+rVV10 single point in our DFT code, with a search for lower electronic states, 18 runs (144 to 152 atoms): 135 to 1,099 s each on 16 vCPUs (AMD EPYC, AMD EPYC 9755).", "search for the step's paths with the learned potential PET-MAD and D3(BJ) (152 atoms): 7,078 s on 16 vCPUs (AMD EPYC).", "r²SCAN+rVV10 relaxation of a molecule in our DFT code, with the learned potential PET-MAD choosing the steps (8 atoms): 21 s on 8 vCPUs (AMD EPYC).", "r²SCAN+rVV10 single point of a molecule in our DFT code, with a search for lower electronic states (8 atoms): 20 s on 8 vCPUs (AMD EPYC).", "r²SCAN+rVV10 search for saddles and their ends in our DFT code, with the learned potential PET-MAD choosing the steps (152 atoms): 1,482 s on 16 vCPUs (AMD EPYC).", "search for the lowest product with the learned potential PET-MAD and D3(BJ) (152 atoms): 487 s on 16 vCPUs (Intel Xeon).", "rev-vdW-DF2 single point in our DFT code, with a search for lower electronic states, 2 runs (144 to 152 atoms): 75 to 335 s each on 16 vCPUs (AMD EPYC, AMD EPYC 9755).", "RPBE single point in our DFT code, with a search for lower electronic states, 2 runs (144 to 152 atoms): 50 to 261 s each on 16 vCPUs (AMD EPYC, AMD EPYC 9755).", "HSE06-D3(BJ) single point in our DFT code, with a search for lower electronic states (152 atoms): 24 s on one H100.", "rev-vdW-DF2 single point of a molecule in our DFT code, with a search for lower electronic states (8 atoms): 14 s on 8 vCPUs (AMD EPYC).", "RPBE single point of a molecule in our DFT code, with a search for lower electronic states (8 atoms): 6 s on 8 vCPUs (AMD EPYC).", "HSE06-D3(BJ) single point of a molecule in our DFT code, with a search for lower electronic states (8 atoms): 18 s on 8 vCPUs (AMD EPYC).", "HSE06-D3(BJ) single point in our DFT code, with a search for lower electronic states (144 atoms): 21 s on one H200.", "rev-vdW-DF2 single points on 3 structures in our DFT code, with a search for lower electronic states (152 atoms): 293 s on 16 vCPUs (AMD EPYC).", "RPBE single points on 3 structures in our DFT code, with a search for lower electronic states (152 atoms): 309 s on 16 vCPUs (AMD EPYC).", "HSE06-D3(BJ) single points on 3 structures in our DFT code, with a search for lower electronic states (152 atoms): 65 s on one H200.", "r²SCAN+rVV10 force constants by finite differences in our DFT code, 4 runs (144 to 152 atoms): 1,009 to 1,316 s each on 16 vCPUs (AMD EPYC, AMD EPYC 9755).", "r²SCAN+rVV10 force constants by finite differences in our DFT code (8 atoms): 106 s on 8 vCPUs (AMD EPYC)."]}